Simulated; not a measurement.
{"material": "amorphous Hf₂Si₂O₅N₂", "defect": "electrons trapped by the film itself, singly and as a closed-shell pair", "method": "These results are calculated by density functional theory, in the hybrid HSE06 unless a key names another functional. The film is modelled by 6 periodic cells, with no surface, which were chosen from 12 for a low energy, a wide gap and few dangling bonds. First the learned potential PET-MAD-S 1.6 quenched them from the melt at about 70 K/ps, with springs to keep hot anions from pairing. r²SCAN then aged each by keeping whichever of over 100 local disturbances lowered it, and r²SCAN+rVV10 relaxed it to zero stress. Plain r²SCAN then relaxed its atoms once more. Each site is one cell, with the deepest trap that was found in it at each charge. A pair can lie elsewhere than a single carrier, or switch several bonds, so U needn't be one trap's. Our plane-wave PAW DFT code relaxed each charge at fixed volume and spin, first in r²SCAN (500 eV) from distorted starts and from the neighbouring charges' structures, and then in HSE06 (450 eV) from the best of those, at Γ. Spin–orbit coupling and zero-point motion are left out. Charged cells have Kumagai and Oba's correction, and vertical levels that of Gake et al., both in our own code, with the film's dielectric constants from perturbation theory in r²SCAN, at Γ in one to three of its cells.", "known_error": "In our tests, mostly on vacancies, H and main-group guests in oxides and nitrides, a site's thermodynamic level in HSE06 moved by 0.05 eV in VASP at the same structures (root mean square), by 0.2 in a cell four times as large, and by 0.2 with 60% more starts, which moved a mean of six sites by 0.1. Most hardly moved, and a few by 1 eV or more. Those starts moved HSE06's vertical levels by 0.4 eV, and formation energies in both HSE06 and r²SCAN by 0.2, apart from two sites in Si₃N₄. Where we compared them, HSE06's gaps of such cells lay from about 1.5 eV under measured ones (SiO₂ and AlN) to about 1 over (Nb₂O₅), so whether a level near an edge is in a real film's gap isn't settled.", "check_against_measurements": "We found no measured level of an identified defect in an amorphous nitride. In HSE06, eleven vertical levels in amorphous oxides were 0.9 eV from measured absorption, photoemission and detrapping energies (root mean square), which misses our bar of 0.6, though an absorption also has the attraction that these leave out. The error in a change was 1.2 eV, against 2.1 for predicting none. HSE06's thermodynamic levels in two silicate glasses failed against redox potentials in melts: under 80% of pairs were in order, and changes were worse than predicting none. A melt compensates each charge and these cells don't, and the errors follow the defect's charge, by about 1 eV for each unit.", "definitions": "A level is the Fermi level at which two relaxed charges are equal in energy, whatever barrier lies between them. A vertical level keeps the atoms of its first charge, and has no attraction between electron and hole. Each method's edges are its own highest filled and lowest empty levels of the same cell with nothing added. They can be tail states, and they and the film's own traps can lie on the miscoordinated atoms that a fast quench leaves. U is the level at which a charge gains an electron less that at which it loses one. A carrier counts as spread if under about half of it lies in a sphere of 15 atoms' volume. So small a cell can't hold a shallow, hydrogen-like state. A state with no unpaired electron is spin-restricted. Each method has its own state of each charge, which is the lowest that it found, except that one with a spread carrier has to be 0.7 eV lower to count. Charges that weren't tried can be lower, as the film itself can trap further carriers. A bond is any contact within 0.45 Å of the covalent radii's sum that no third atom bridges at over 80°.", "charges_tried": ["0", "−1", "−2"], "sites": 6, "levels": [{"charges": "0/−1", "above_valence_edge_in_hse06_ev": {"mean": 3.81, "standard_deviation": 0.25, "sites": 6}, "below_conduction_edge_in_hse06_ev": {"mean": 0.57, "standard_deviation": 0.13, "sites": 6}, "above_valence_edge_by_site_in_hse06_ev": [4.15, 3.42, 3.88, 3.84, 3.94, 3.64], "above_valence_edge_in_r2scan_ev": {"mean": 3.12, "standard_deviation": 0.25, "sites": 6}}, {"charges": "−1/−2", "above_valence_edge_in_hse06_ev": {"mean": 4.17, "standard_deviation": 0.33, "sites": 6}, "below_conduction_edge_in_hse06_ev": {"mean": 0.21, "standard_deviation": 0.34, "sites": 6}, "above_valence_edge_by_site_in_hse06_ev": [4.23, 3.74, 3.84, 4.47, 4.21, 4.54], "above_valence_edge_in_r2scan_ev": {"mean": 3.56, "standard_deviation": 0.28, "sites": 6}, "notes_on_hse06": ["At 2 of the 6 sites it lies above the conduction edge, so charge −2 is at best metastable."]}, {"charges": "0/−2", "above_valence_edge_in_hse06_ev": {"mean": 3.99, "standard_deviation": 0.23, "sites": 6}, "below_conduction_edge_in_hse06_ev": {"mean": 0.39, "standard_deviation": 0.18, "sites": 6}, "above_valence_edge_by_site_in_hse06_ev": [4.19, 3.58, 3.86, 4.16, 4.08, 4.09], "above_valence_edge_in_r2scan_ev": {"mean": 3.34, "standard_deviation": 0.21, "sites": 6}}], "vertical_levels": [{"from_charge": "−1", "to_charge": "0", "above_valence_edge_in_hse06_ev": {"mean": 2.7, "standard_deviation": 0.3, "sites": 6}, "below_conduction_edge_in_hse06_ev": {"mean": 1.68, "standard_deviation": 0.26, "sites": 6}, "above_valence_edge_by_site_in_hse06_ev": [3.0, 2.2, 2.81, 2.98, 2.65, 2.57]}, {"from_charge": "−1", "to_charge": "−2", "above_valence_edge_in_hse06_ev": {"mean": 4.89, "standard_deviation": 0.42, "sites": 2}, "below_conduction_edge_in_hse06_ev": {"mean": -0.67, "standard_deviation": 0.35, "sites": 2}, "above_valence_edge_by_site_in_hse06_ev": [null, 4.59, null, null, null, 5.19], "notes_on_hse06": ["At 4 of the 6 sites there is no value, as a carrier lay away from the defect, the orbital nearest the gap wasn't the defect's, the changed state wasn't found on it, or a calculation failed. The mean leaves such sites out.", "At 2 of the 6 sites it lies within the conduction band."]}, {"from_charge": "−2", "to_charge": "−1", "above_valence_edge_in_hse06_ev": {"mean": 2.88, "standard_deviation": 0.75, "sites": 6}, "below_conduction_edge_in_hse06_ev": {"mean": 1.51, "standard_deviation": 0.81, "sites": 6}, "above_valence_edge_by_site_in_hse06_ev": [3.25, 2.76, 1.98, 3.49, 2.03, 3.76]}], "u_by_charge_in_hse06_ev": {"−1": {"mean": 0.36, "standard_deviation": 0.35, "sites": 6}}, "states_in_hse06": [{"charge": "0", "sites_where_it_is_the_lowest_of_the_charges_tried_somewhere_in_the_gap": 6, "sites_by_unpaired_electrons": {"0": 6}}, {"charge": "−1", "sites_by_where_its_carriers_lie": {"bound": 6}, "sites_where_it_is_the_lowest_of_the_charges_tried_somewhere_in_the_gap": 5, "sites_by_unpaired_electrons": {"1": 6}, "sites_by_element_with_most_spin": {"Hf": 6}}, {"charge": "−2", "sites_by_where_its_carriers_lie": {"bound": 6}, "sites_where_it_is_the_lowest_of_the_charges_tried_somewhere_in_the_gap": 4, "sites_by_unpaired_electrons": {"0": 6}}], "film": {"cells": 6, "atoms_in_a_cell": {"Hf": 20, "N": 20, "O": 50, "Si": 20}, "atoms_of_all_its_cells_by_number_of_bonds_in_r2scan": {"Hf": {"4": 2, "5": 24, "6": 61, "7": 29, "8": 3, "9": 1}, "N": {"3": 69, "4": 50, "5": 1}, "O": {"2": 114, "3": 172, "4": 14}, "Si": {"4": 116, "5": 4}}, "density_in_r2scan_rvv10_g_per_cm3": 6.23, "static_dielectric_constant_in_r2scan": 11.96, "electronic_dielectric_constant_in_r2scan": 3.82, "gap_in_hse06_ev": 4.39, "gap_in_r2scan_ev": 3.43}, "run_times": ["a batch of r²SCAN relaxations in our DFT code, 60 runs (110 atoms): 11 to 754 s each on 16 vCPUs (AMD EPYC, Intel Xeon).", "a batch of HSE06 relaxations in our DFT code, 24 runs (110 atoms): 49 to 1,778 s each on 16 vCPUs (AMD EPYC).", "a batch of HSE06 single points in our DFT code, 6 runs (110 atoms): 110 to 217 s each on 16 vCPUs (AMD EPYC)."]}